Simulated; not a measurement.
{"formula": "Sn3Se3S", "space_group": "P2_1/m", "property": "relaxed structure and formation energy", "method": {"name": "r²SCAN+rVV10", "program": "dft", "known_error": "On layered crystals in our tests, it missed measured formation enthalpies by 0.08 eV per atom and volumes by 1.9% on average. Its competing phases and elements may have used any of our builds. Put on one zero, their energies agreed within 0.13 meV per atom in nine of ten, but about one magnetic run in fifty ended in another state."}, "notes": ["A learned potential took the relaxation's first steps, and DFT finished it. No distortion of lower symmetry was looked for, except any that an order of spins or orbitals brings, so the crystal may be unstable against one.", "The values with spin–orbit coupling rest on a further run, with no atom moved. All the others leave it out.", "The hull is built from a list of measured and predicted phases of these elements, in the same method. Most of those were relaxed by a learned potential and then loosely by DFT, which in a few left the potential's cell as it was.", "A label such as Sn1 counts that element's sites, in the structure's order.", "The formation energy is relative to grey Sn, trigonal Se and orthorhombic S₈.", "Our list of phases has no other structure of this formula, so none was compared."], "caution": "Some of these results are doubtful; see the notes after them.", "values": {"formation_energy_eV_per_atom": -0.446, "energy_above_hull_meV_per_atom": 34, "cohesive_energy_eV_per_atom": 3.53, "band_gap_eV": 0.0, "states_at_fermi_level_per_eV_per_atom": 0.02, "unenhanced_sommerfeld_coefficient_mJ_per_K2_per_mol_of_atoms": 0.05, "density_g_per_cm3": 5.66, "volume_Å3_per_atom": 26.19, "magnetic_order": "none", "formation_energy_with_spin_orbit_eV_per_atom": -0.439, "band_gap_with_spin_orbit_eV": 0.0, "states_at_fermi_level_with_spin_orbit_per_eV_per_atom": 0.02, "dimensions_of_bonding": 2, "is_polar": false, "nearest_neighbours_Å": {"Sn–S": 2.58, "Sn–Se": 2.66}, "neighbours": {"Sn1": "2 S at 2.67 Å (95° apart) and 2 Se at 3.02 and 3.14 Å [SnS₂Se₂, all to one side, with angles of 78, 79, 95 and 146°; 4 more Se at 3.56 to 3.60 Å]", "Sn2": "3 Se (2 at 2.69 and 1 at 3.01 Å), 1 S at 2.77 Å and 2 Sn at 3.37 Å [SnSe₃S, all to one side, with angles of 84, 90, 94 and 171°]", "Sn3": "1 S at 2.58 Å and 5 Se (2 at 2.66, 1 at 2.73 and 2 at 2.77 Å) [SnSSe₅ octahedron, angles 87 to 96°]", "Se1 and Se2": "3 Sn (2 at 2.66 to 2.69 and 1 at 3.02 to 3.14 Å, the nearest two 94 to 96° apart)", "Se3": "4 Sn (1 at 2.73, 2 at 2.77 and 1 at 3.01 Å)", "S": "4 Sn (1 at 2.58, 2 at 2.67 and 1 at 2.77 Å)"}, "lowest_mixture_of_other_formulas": [{"formula": "SnSe", "space_group": "Pnma", "share_of_atoms": 0.571, "formation_energy_eV_per_atom": -0.478, "structure_is_from": "the Materials Project"}, {"formula": "SnS2", "space_group": "P-3m1", "share_of_atoms": 0.214, "formation_energy_eV_per_atom": -0.521, "structure_is_from": "the Materials Project"}, {"formula": "SnSe2", "space_group": "P-3m1", "share_of_atoms": 0.214, "formation_energy_eV_per_atom": -0.443, "structure_is_from": "the Materials Project"}], "energy_above_that_mixture_meV_per_atom": 34}, "structure": {"cell": {"a": 8.949, "b": 3.948, "c": 10.568, "beta": 100.88}, "sites": [["Sn", "2e", 0.0535, 0.25, 0.2684], ["Sn", "2e", 0.6278, 0.25, 0.4466], ["Sn", "2e", 0.6583, 0.25, 0.9295], ["Se", "2e", 0.1454, 0.25, 0.9958], ["Se", "2e", 0.1686, 0.25, 0.5565], ["Se", "2e", 0.5543, 0.25, 0.1566], ["S", "2e", 0.7424, 0.25, 0.7088]], "relaxed_in": "r²SCAN+rVV10", "before_relaxation": {"source": "a calculated one from the Alexandria database", "space_group": "P2_1/m", "cell": {"a": 9.096, "b": 4.011, "c": 10.686, "beta": 100.26}, "sites": [["Sn", "2e", 0.0541, 0.25, 0.2675], ["Sn", "2e", 0.6323, 0.25, 0.448], ["Sn", "2e", 0.6603, 0.25, 0.9306], ["Se", "2e", 0.1426, 0.25, 0.9968], ["Se", "2e", 0.1661, 0.25, 0.5565], ["Se", "2e", 0.5494, 0.25, 0.1564], ["S", "2e", 0.7447, 0.25, 0.7092]]}}, "notes_on_the_results": {"notes": ["The states at the Fermi level are averaged over about 0.1 eV. Its bands overlap so little that this average may be what gives it most of them, so they and the Sommerfeld coefficient are only rough.", "Through its 2 Se and 2 S, Sn1 shares edges with 4 Sn, and corners with 2 Sn (Sn–S–Sn 95°). Through its 3 Se and 1 S, Sn2 shares edges with 2 Sn, and corners with 6 Sn (Sn–Se/S–Sn 94 to 148°). Through its 5 Se and 1 S, Sn3 shares edges with 6 Sn, and corners with 4 Sn (Sn–Se/S–Sn 110 to 148°).", "The strongest bonds, judged by their lengths, form layers, and the shortest contact between those is Se–Se at 3.28 Å.", "The relaxed crystal is itself among the listed phases, one from Alexandria.", "No moments survive from a start with parallel spins.", "It has no gap, as the valence and conduction bands overlap, by at least 0.04 eV.", "With spin–orbit coupling it has no gap, as the valence and conduction bands overlap by at least 0.04 eV. Without it there is none, as they overlap by at least 0.04 eV. The two overlaps come from different k-points, so a change in them needn't all be the coupling's.", "Its bands, in r²SCAN+rVV10, touch or overlap only slightly, and that functional can close a real gap."]}, "run_times": {"relaxation_and_ground_state": ["The learned potential PET-MAD, first guess at the structure, which DFT may not use (14 atoms): 13 s on 4 vCPUs (AMD EPYC).", "r²SCAN+rVV10 single point (14 atoms, 30 k-points, spin-polarised): 23 s on 4 vCPUs (AMD EPYC).", "r²SCAN+rVV10 single point, 2 runs (14 atoms, 96 k-points, light settings): 10 s (spin-polarised) and 10 s on 16 vCPUs (AMD EPYC).", "r²SCAN+rVV10 relaxation, 2 runs (14 atoms): 32 s (100 k-points, 11 steps) and 37 s (240 k-points, 5 steps) on 16 vCPUs (AMD EPYC).", "r²SCAN+rVV10 single point with band energies, 3 runs (14 atoms, 120 k-points): from 10 s (bands at 22 k-points) to 29 s (bands at 196 k-points) on 16 vCPUs (AMD EPYC), summing to 50 s.", "r²SCAN+rVV10 single point with density of states (14 atoms, 70 k-points, 560-point k-mesh for the density of states): 35 s on 16 vCPUs (AMD EPYC).", "r²SCAN+rVV10+SOC single point with density of states (14 atoms, 70 k-points, 560-point k-mesh for the density of states): 9.0 min on 16 vCPUs (AMD EPYC).", "r²SCAN+rVV10+SOC single point with band energies (14 atoms, 70 k-points, bands at 12 k-points): 34 s on 16 vCPUs (AMD EPYC).", "Together these used 3.4 vCPU-hours."]}}